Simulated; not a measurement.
{"formula": "C32H36Br2N4", "space_group": "P-1", "property": "relaxed structure and formation energy", "method": {"name": "r²SCAN+rVV10", "program": "dft", "known_error": "On molecular and organic crystals with hydrogen in our tests, none with a Hubbard U, it put 14 formation energies 0.1 eV per atom below their measured enthalpies, and made volumes 5% too small, on average. Its competing phases and elements may have used any of our builds. Put on one zero, their energies agreed within 0.13 meV per atom in nine of ten, but about one magnetic run in fifty ended in another state."}, "notes": ["The hull is built from a list of measured and predicted phases of these elements, in the same method. Most of those were relaxed by a learned potential and then loosely by DFT, which in a few left the potential's cell as it was.", "The formation energy leaves out zero-point energy, which matters with so much hydrogen, and in our tests those of compounds rich in N–H bonds lay 0.06 to 0.19 eV per atom below their measured enthalpies.", "The cohesive energy is relative to free atoms, and not to free molecules.", "An organic compound can lie far above the hull and still keep, since its bonds change only over high barriers.", "The groups are judged by their atoms' distances, and leave out bonds to metals.", "A label such as C1 counts that element's sites, in the structure's order.", "The formation energy is relative to graphite, H₂ molecules, N₂ molecules and solid Br₂.", "Our list of phases has no other structure of this formula, so none was compared."], "caution": "Some of these results are doubtful; see the notes after them.", "values": {"formation_energy_eV_per_atom": -0.061, "energy_above_hull_meV_per_atom": 172, "cohesive_energy_eV_per_atom": 4.83, "band_gap_eV": 1.23, "gap_is_direct": false, "least_direct_gap_eV": 1.37, "density_g_per_cm3": 1.61, "volume_Å3_per_atom": 8.9, "magnetic_order": "none", "covalent_groups_of_non_metals_per_formula_unit": {"C32H36Br2N4": 1}, "dimensions_of_bonding": 0, "is_polar": false, "nearest_neighbours_Å": {"H–N": 1.05, "C–H": 1.08, "C–N": 1.35, "C–C": 1.37, "C–Br": 1.88}, "neighbours": {"C1 and C2": "3 C at 1.37 to 1.49 Å", "C3, C4, C15 and C16": "1 N at 1.35 to 1.36 Å and 2 C at 1.40 to 1.45 Å", "C5, C8, C9 and C11": "2 H at 1.09 to 1.10 Å (105 to 107° apart) and 2 C at 1.49 to 1.54 Å (C–C–C 112 to 114°)", "C6, C7 and C13": "1 H at 1.08 to 1.09 Å and 2 C at 1.38 to 1.43 Å (C–C–C 108 to 132°)", "C10 and C14": "3 H at 1.09 Å and 1 C at 1.52 Å", "C12": "2 C at 1.37 and 1.44 Å (108° apart) and 1 Br at 1.88 Å", "H1, H2, H3, H4, H5, H6, H7, H8, H9, H10, H11, H12, H13, H14, H15, H17 and H18": "1 C at 1.08 to 1.10 Å", "H16": "1 N at 1.05 Å, facing 1 N at 1.69 Å (N–H···N 152°)", "N1": "1 H at 1.05 Å and 2 C at 1.36 Å (C–N–C 110°)", "N2": "2 C at 1.35 and 1.36 Å (107° apart)", "Br": "1 C at 1.88 Å"}, "lowest_mixture_of_other_formulas": [{"formula": "CH4", "space_group": "I-43m", "share_of_atoms": 0.372, "formation_energy_eV_per_atom": -0.258, "structure_is_from": "the Materials Project"}, {"formula": "C", "share_of_atoms": 0.358}, {"formula": "NH4Br", "space_group": "P-43m", "share_of_atoms": 0.162, "formation_energy_eV_per_atom": -0.6, "structure_is_from": "the Materials Project"}, {"formula": "NH3", "space_group": "P2_13", "share_of_atoms": 0.108, "formation_energy_eV_per_atom": -0.365, "structure_is_from": "the Materials Project"}], "energy_above_that_mixture_meV_per_atom": 172}, "structure": {"cell": {"a": 5.19, "b": 10.454, "c": 12.898, "alpha": 72.72, "beta": 83.3, "gamma": 81.1}, "sites": [["C", "2i", 0.0302, 0.0906, 0.2368], ["C", "2i", 0.0539, 0.2982, 0.6306], ["C", "2i", 0.0688, 0.2393, 0.5422], ["C", "2i", 0.0656, 0.1232, 0.3357], ["C", "2i", 0.099, 0.705, 0.9192], ["C", "2i", 0.1037, 0.778, 0.628], ["C", "2i", 0.1032, 0.7273, 0.5402], ["C", "2i", 0.1191, 0.5513, 0.2492], ["C", "2i", 0.1528, 0.5942, 0.3492], ["C", "2i", 0.1591, 0.2823, 0.013], ["C", "2i", 0.1692, 0.8411, 0.8428], ["C", "2i", 0.2278, 0.9892, 0.2316], ["C", "2i", 0.2584, 0.2322, 0.6931], ["C", "2i", 0.3431, 0.4478, 0.2281], ["C", "2i", 0.3795, 0.9616, 0.3245], ["C", "2i", 0.3996, 0.1335, 0.6447], ["H", "2i", 0.0667, 0.4903, 0.7401], ["H", "2i", 0.0915, 0.6361, 0.8703], ["H", "2i", 0.1064, 0.6404, 0.1785], ["H", "2i", 0.1533, 0.2167, 0.9615], ["H", "2i", 0.1606, 0.5054, 0.421], ["H", "2i", 0.1909, 0.9084, 0.8912], ["H", "2i", 0.2037, 0.3808, 0.9605], ["H", "2i", 0.2627, 0.6489, 0.5333], ["H", "2i", 0.2582, 0.6597, 0.9728], ["H", "2i", 0.2638, 0.7325, 0.6792], ["H", "2i", 0.303, 0.2486, 0.7673], ["H", "2i", 0.3206, 0.238, 0.0651], ["H", "2i", 0.3232, 0.4201, 0.1544], ["H", "2i", 0.3442, 0.6305, 0.34], ["H", "2i", 0.3596, 0.8246, 0.7991], ["H", "2i", 0.3267, 0.0844, 0.499], ["H", "2i", 0.3507, 0.3555, 0.2961], ["H", "2i", 0.47, 0.5121, 0.7819], ["N", "2i", 0.2803, 0.1423, 0.554], ["N", "2i", 0.2772, 0.0453, 0.3852], ["Br", "2i", 0.29, 0.9066, 0.1186]], "relaxed_in": "r²SCAN+rVV10", "before_relaxation": {"source": "a measured one from the Crystallography Open Database", "space_group": "P-1", "cell": {"a": 5.263, "b": 10.587, "c": 13.052, "alpha": 72.81, "beta": 83.99, "gamma": 81.21}, "sites": [["C", "2i", 0.0388, 0.0881, 0.2365], ["C", "2i", 0.0546, 0.2924, 0.6286], ["C", "2i", 0.0692, 0.2346, 0.5411], ["C", "2i", 0.0697, 0.1209, 0.335], ["C", "2i", 0.0986, 0.708, 0.9171], ["C", "2i", 0.0997, 0.7826, 0.6293], ["C", "2i", 0.1007, 0.733, 0.5415], ["C", "2i", 0.1217, 0.5558, 0.2547], ["C", "2i", 0.1528, 0.5999, 0.3532], ["C", "2i", 0.1554, 0.2839, 0.0162], ["C", "2i", 0.1604, 0.845, 0.8434], ["C", "2i", 0.2342, 0.9896, 0.2316], ["C", "2i", 0.2543, 0.2285, 0.6908], ["C", "2i", 0.3435, 0.4532, 0.2362], ["C", "2i", 0.3838, 0.9626, 0.3251], ["C", "2i", 0.3973, 0.1309, 0.6439], ["H", "2i", 0.042, 0.4828, 0.7359], ["H", "2i", 0.0922, 0.6479, 0.8723], ["H", "2i", 0.1123, 0.6345, 0.1906], ["H", "2i", 0.1479, 0.2276, 0.9692], ["H", "2i", 0.1528, 0.5215, 0.4175], ["H", "2i", 0.1742, 0.9039, 0.8885], ["H", "2i", 0.1856, 0.3736, 0.9723], ["H", "2i", 0.2399, 0.6658, 0.5369], ["H", "2i", 0.2396, 0.6685, 0.9661], ["H", "2i", 0.2403, 0.7438, 0.6733], ["H", "2i", 0.2921, 0.2458, 0.7546], ["H", "2i", 0.2961, 0.2453, 0.0641], ["H", "2i", 0.3186, 0.4289, 0.1714], ["H", "2i", 0.3221, 0.6327, 0.3454], ["H", "2i", 0.3296, 0.8329, 0.8042], ["H", "2i", 0.3309, 0.0905, 0.509], ["H", "2i", 0.349, 0.3737, 0.2982], ["H", "2i", 0.494, 0.509, 0.7731], ["N", "2i", 0.2792, 0.1393, 0.5531], ["N", "2i", 0.2799, 0.0448, 0.3851], ["Br", "2i", 0.2997, 0.908, 0.1204]]}}, "measured": ["Measured at 100 K: a = 5.263 Å, b = 10.587 Å, c = 13.052 Å, α = 72.81°, β = 83.99° and γ = 81.21° (Shimakoshi et al., Chemical communications (Cambridge, England), 2008; COD 7103186). The relaxed volume is 3.9% smaller. In the measured cell, the relaxed fractional coordinates put every atom but H within 0.14 Å of its measured place, and every H within 0.27 Å. A measured place of H is often rough, above all where it was found with X-rays, which hardly see H and put it too near the atom that it is bonded to."], "notes_on_the_results": {"notes": ["DFT reaches this structure both by itself and after a learned potential has taken the relaxation's first steps. No distortion of lower symmetry was looked for, except any that an order of spins or orbitals brings, so the crystal may be unstable against one.", "The strongest bonds, judged by their lengths, form separate C₃₂H₃₆N₄Br₂ groups, and the shortest contact between those is H–H at 2.09 Å. Between atoms other than H it is C–C at 3.35 Å.", "No moments survive from a start with parallel spins.", "The band gap is indirect, from the zone-boundary point k = (0, 0.5, 0) to the zone-boundary point k = (0.5, 0, 0). The least direct gap lies at the zone-boundary point k = (0.5, 0, 0). Here k is in the reciprocal axes of the conventional cell.", "In our tests on crystals of molecules, so narrow a gap in r²SCAN+rVV10 was typically 25 to 40% narrower than HSE06's, which may itself be too narrow."]}, "run_times": {"relaxation_and_ground_state": ["The learned potential PET-MAD, first guess at the structure, which DFT may not use (74 atoms): 48 s on 4 vCPUs (Intel Xeon).", "r²SCAN+rVV10 single point, 2 runs (74 atoms, 16 k-points, spin-polarised): 17 to 36 s each on 16 vCPUs (Intel Xeon).", "r²SCAN+rVV10 relaxation, 4 runs (74 atoms): from 20 s (16 k-points, 2 steps) to 71 s (16 k-points, 16 steps) on 16 vCPUs (Intel Xeon), summing to 2.6 min.", "r²SCAN+rVV10 single point with band energies, 2 runs (74 atoms, 16 k-points): 12 s (bands at 29 k-points) and 26 s (bands at 82 k-points) on 16 vCPUs (AMD EPYC).", "Together these used 69 vCPU-minutes."]}}